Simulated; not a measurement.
{"formula": "YZn4", "space_group": "I4/mmm", "property": "plasma frequency and Fermi velocity", "method": {"name": "r²SCAN", "program": "The DFT code and BoltzTraP2 26.3.1", "known_error": "In our tests on 28 metals, its plasma frequencies missed the measured ones by 13% in the median and were mostly too high, most of all in the magnets Fe and FeSn, at 1.7 and 2.6 times the measured."}, "notes": ["BoltzTraP2 interpolated the bands from 4284 irreducible k-points. The sums over the Fermi surface are at 300 K, without spin–orbit coupling. The plasma frequency is Drude's, unscreened. All electrons are taken to have one mean free path λ, which isn't calculated. Correlations that make electrons heavier are left out."], "caution": "The crystal's structure or ground state is in some doubt; see the notes after the results.", "structure": {"cell": {"a": 6.144, "c": 4.549}, "sites": [["Y", "2a", 0, 0, 0], ["Zn", "8j", 0.1959, 0.5, 0]], "relaxed_in": "r²SCAN", "starting_structure": "a calculated one from the Alexandria database"}, "values": {"plasma_frequency_eV": 4.6, "rms_fermi_velocity_1e5_m_per_s": 7.8, "resistivity_times_mean_free_path_1e-16_ohm_m2": 19.0, "lowest_plasma_frequency_eV": 4.15, "highest_plasma_frequency_eV": 5.4, "resistivity_times_mean_free_path_along_best_axis_1e-16_ohm_m2": 14.1, "resistivity_times_mean_free_path_along_worst_axis_1e-16_ohm_m2": 23.0}, "ground_state": {"method": "r²SCAN", "program": "dft", "energy_above_hull_meV_per_atom": 91, "magnetic_order": "none"}, "notes_on_the_results": {"notes": ["The plasma frequency is 4.15 eV in the ab plane and 5.40 along c, with a root mean square of 4.60. On their own k-mesh, these sums have 0.23 states per eV and atom at the Fermi level.", "The resistivity times λ is 23.0 × 10⁻¹⁶ Ω m² in the ab plane and 14.1 along c, with a harmonic mean of 19.0.", "The remaining notes are on the crystal's structure and ground state.", "Another structure of this formula, one built by analogy with a form of LaZn₄, in space group I4/mmm too but with its atoms arranged differently, lies 81 meV per atom below the crystal."]}, "run_times": {"this_property": ["r²SCAN single point with band energies, 6 runs (5 atoms, 500 k-points): from 14 s (bands at 94 k-points) to 24 s (bands at 320 k-points) on 4 vCPUs (Intel Xeon), summing to 2.0 min.", "r²SCAN single point with band energies, 6 runs (5 atoms, 500 k-points): from 3 s (bands at 574 k-points) to 15 s (bands at 1,428 k-points) on 16 vCPUs, summing to 56 s.", "BoltzTraP2, band interpolation and Boltzmann transport, 4 runs (5 atoms): from 10 s (4 bands, 574 irreducible k-points) to 19 s (5 bands, 1,503 irreducible k-points) on 4 vCPUs (AMD EPYC), summing to 55 s.", "BoltzTraP2, band interpolation and Boltzmann transport (5 atoms, 5 bands, 4,284 irreducible k-points): 91 s on 32 vCPUs (Intel Xeon).", "Together these used 75 vCPU-minutes."]}}